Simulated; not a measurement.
{"formula": "K2NiRh2O6", "space_group": "C2/m", "property": "effective masses", "method": {"name": "r²SCAN+U without spin–orbit coupling or phonons, as the bare bands' conductivity masses, averaged over each edge's carriers at 300 K", "program": "The DFT code and BoltzTraP2 26.3.1"}, "notes": ["A carrier's mass is the harmonic mean over directions.", "The distance to the next band is the least at one k-point, among the states within 0.1 eV of the edge.", "The masses are averaged over magnetic domains.", "A density-of-states mass is that of one band with both spins which would hold as many carriers.", "The moments are held in their order, which a real crystal may have lost at 300 K. Another order, even of nearly the same energy, can halve or double a heavy mass.", "Values are capped at 50 mₑ. A heavier mass is only rough, and the interpolation's noise can make it far too light.", "These masses can depend strongly on the U, and with the same U two codes differed by a quarter in one of our tests. Real carriers in such a crystal may hop as small polarons, which are left out.", "Coordinates of k are in the reciprocal axes of the conventional cell.", "The remaining notes are on the crystal's structure and ground state.", "r²SCAN+U can choose the wrong magnetic order, or give one to a crystal that really has none."], "caution": "Some of these results are doubtful; see the notes after them.", "values": {"electron_mass_mₑ": 8.6, "electron_masses_by_direction_mₑ": {"along a": 4.9, "along b": 7.9, "normal to the ab plane": "over 50"}, "electron_density_of_states_mass_mₑ": 7.0, "effective_density_of_conduction_states_at_300_K_per_cm3": 4.6e+20, "conduction_bottom_at": "Γ", "distance_to_the_next_conduction_band_of_its_spin_eV": 0.14, "distance_to_the_conduction_bottom_of_the_other_spin_eV": 1.97, "hole_mass_mₑ": 3.6, "hole_masses_by_direction_mₑ": {"at 3° from a": 2.1, "along b": 3.0, "at 3° from the normal to the ab plane": 37}, "hole_density_of_states_mass_mₑ": 4.4, "effective_density_of_valence_states_at_300_K_per_cm3": 2.3e+20, "valence_top_at": "near k = (0.11, 0.36, 0.35)", "distance_to_the_next_valence_band_of_its_spin_eV": 0.04, "distance_to_the_valence_top_of_the_other_spin_eV": 0.35}, "structure": {"cell": {"a": 5.27, "b": 9.236, "c": 6.239, "beta": 105.89}, "sites": [["K", "4g", 0, 0.1642, 0], ["Ni", "2c", 0, 0, 0.5], ["Rh", "4h", 0, 0.335, 0.5], ["O", "4i", 0.29, 0, 0.3301], ["O", "8j", 0.2236, 0.168, 0.6655]], "relaxed_in": "r²SCAN+U (U = 2.4 eV on Ni)", "starting_structure": "a guess, made by putting other elements into another crystal's structure, and relaxing or resizing it with learned potentials"}, "ground_state": {"method": "r²SCAN+U", "program": "dft", "energy_above_hull_meV_per_atom": 14, "magnetic_order": "ferrimagnetic"}, "notes_on_the_results": {"notes": ["Electrons, whose edge lies at Γ: 4.90 mₑ along a, 7.88 along b and 52 normal to the ab plane, with a harmonic mean of 8.56. Their density-of-states mass, that of one band with both spins which would hold as many carriers as all their valleys do, is 6.97 mₑ. At the edge's own wavevector, the next band of its spin lies 0.23 eV higher. Among the states within 0.1 eV of the edge, that vertical distance falls to about 0.14 eV. The other spin's edge lies about 1.97 eV higher.", "The gap of these bands, 0.16 eV, is well under HSE06's, 1.23, but HSE06 can overstate the gaps of such compounds, so either may be the nearer.", "The real crystal may be a metal, without these band edges.", "A check of the slopes at some points suggests that the interpolation makes the holes about 11% too heavy.", "The remaining notes are on the crystal's structure and ground state.", "A distortion to a lower symmetry strains the crystal by up to 1.1% and shifts atoms by up to 0.06 Å, which is averaged out in the structure that is given.", "The crystal has moments on Rh, which has no U, and in our tests on such compounds so narrow a gap in r²SCAN+U was typically a seventh of HSE06's.", "The ground state leaves out spin–orbit coupling, which is strong on Rh, and can change or remove the moments, and with them the order and any gap."], "on_the_method": {"known_error": "We have no test on magnets or on bands as narrow as its electrons' and holes', whose masses depend strongly on the functional and the U, and whose real carriers often hop as small polarons."}}, "run_times": {"this_property": ["r²SCAN+U single point with band energies, 6 runs (11 atoms, 280 k-points, spin-polarised): from 11 s (bands at 1 k-point) to 42 s (bands at 196 k-points) on 16 vCPUs, summing to 2.3 min.", "BoltzTraP2, band interpolation and Boltzmann transport (11 atoms, 7 bands, 689 irreducible k-points): 17 s on 4 vCPUs (Intel Xeon).", "Together these used 38 vCPU-minutes."]}}